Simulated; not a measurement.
{"formula": "BaP", "space_group": "C2/m", "property": "relaxed structure and formation energy", "method": {"name": "r²SCAN+rVV10", "program": "dft"}, "notes": ["A learned potential took the relaxation's first steps, and DFT finished it. No distortion of lower symmetry was looked for, except any that an order of spins or orbitals brings, so the crystal may be unstable against one.", "The hull is built from a list of measured and predicted phases of these elements, in the same method. Most of those were relaxed by a learned potential and then loosely by DFT, which in a few left the potential's cell as it was.", "The formation energy is relative to bcc Ba and black P (measured enthalpies usually start from red P or else from white P, which lies higher)."], "caution": "Some of these results are doubtful; see the notes after them.", "values": {"formation_energy_eV_per_atom": -1.213, "energy_above_hull_meV_per_atom": 32, "cohesive_energy_eV_per_atom": 4.1, "band_gap_eV": 0.08, "gap_is_direct": true, "least_direct_gap_eV": 0.08, "density_g_per_cm3": 4.58, "volume_Å3_per_atom": 30.52, "magnetic_order": "none", "dimensions_of_bonding": 3, "is_polar": false, "nearest_neighbours_Å": {"P–P": 2.25, "Ba–P": 3.18}, "neighbours": {"Ba": "7 P at 3.18 to 3.57 Å and 1 Ba at 3.36 Å", "P": "1 P at 2.25 Å and 7 Ba at 3.18 to 3.57 Å"}, "lowest_mixture_of_other_formulas": [{"formula": "Ba5P4", "space_group": "Cmce", "share_of_atoms": 0.562, "formation_energy_eV_per_atom": -1.291, "structure_is_from": "the Materials Project"}, {"formula": "Ba3P4", "space_group": "Fdd2", "share_of_atoms": 0.438, "formation_energy_eV_per_atom": -1.186, "structure_is_from": "the Materials Project"}], "energy_above_that_mixture_meV_per_atom": 32}, "structure": {"cell": {"a": 11.118, "b": 4.471, "c": 4.966, "beta": 98.43}, "sites": [["Ba", "4i", 0.1281, 0, 0.227], ["P", "4i", 0.4173, 0, 0.3396]], "relaxed_in": "r²SCAN+rVV10", "before_relaxation": {"source": "a calculated one from the Alexandria database", "space_group": "C2/m", "cell": {"a": 11.227, "b": 4.532, "c": 5.023, "beta": 98.13}, "sites": [["Ba", "4i", 0.1292, 0, 0.2322], ["P", "4i", 0.418, 0, 0.341]]}}, "notes_on_the_results": {"notes": ["With a gap as narrow as this crystal's, r²SCAN+rVV10 can put the wrong valley lowest, as it does in Ge.", "Through its 7 P, Ba shares faces with 4 Ba, edges with 10 Ba, and corners with 8 Ba.", "Another structure of this formula, one built by analogy with a form of SrP, in space group P-62m, lies 29 meV per atom below the crystal. That structure has a formation energy of −1.242 eV per atom and 33.0 Å³ per atom, and is listed with 12 atoms in its primitive cell. On its own mesh of k-points, that structure's gap is 0.8 eV in r²SCAN+rVV10 (a full calculation, which looks between those k-points, may find it up to 1 eV narrower, or closed).", "No moments survive from a start with parallel spins.", "The band gap is direct, at the zone-boundary point k = (1, 0, 0). Here k is in the reciprocal axes of the conventional cell.", "In r²SCAN+rVV10, a gap as narrow as this crystal's is often half the real one, or less."], "on_the_method": {"known_error": "On compounds with a large volume per atom in our tests, it missed measured formation enthalpies by 0.06 eV per atom and volumes by 1.7% on average. Its competing phases and elements may have used any of our builds. Put on one zero, their energies agreed within 0.13 meV per atom in nine of ten, but about one magnetic run in fifty ended in another state."}}, "run_times": {"relaxation_and_ground_state": ["The learned potential PET-MAD, first guess at the structure, which DFT may not use (4 atoms): 10 s on 4 vCPUs (Intel Xeon).", "r²SCAN+rVV10 single point, 4 runs (4 atoms): from 5 s (100 k-points, light settings) to 9 s (360 k-points) on 4 vCPUs, summing to 28 s.", "r²SCAN+rVV10 relaxation (4 atoms, 162 k-points, 7 steps): 12 s on 4 vCPUs (AMD EPYC).", "r²SCAN+rVV10 relaxation (4 atoms, 1,890 k-points, 4 steps): 16 s on 16 vCPUs (AMD EPYC).", "r²SCAN+rVV10 single point with band energies (4 atoms, 192 k-points, bands at 317 k-points): 6 s on 16 vCPUs (AMD EPYC).", "r²SCAN+rVV10 single point with band energies, 2 runs (4 atoms, 192 k-points): 7 s (bands at 28 k-points) and 7 s (bands at 11 k-points) on 4 vCPUs (AMD EPYC).", "Together these used 10 vCPU-minutes."]}}